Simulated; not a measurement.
{"formula": "LaAg2Sn2", "space_group": "I4/mmm", "property": "relaxed structure and formation energy", "method": {"name": "r²SCAN", "program": "dft", "known_error": "On alloys and other crystals with few anions or none in our tests, it missed measured formation enthalpies by 0.05 eV per atom and volumes by 1.5% on average. Its competing phases and elements may have used any of our builds. Put on one zero, their energies agreed within 0.13 meV per atom in nine of ten, but about one magnetic run in fifty ended in another state."}, "notes": ["A learned potential took the relaxation's first steps, and DFT finished it. No distortion of lower symmetry was looked for, except any that an order of spins or orbitals brings, so the crystal may be unstable against one.", "The values with spin–orbit coupling rest on a further run, with no atom moved. All the others leave it out.", "The hull is built from a list of measured and predicted phases of these elements, in the same method. Most of those were relaxed by a learned potential and then loosely by DFT, which in a few left the potential's cell as it was.", "In our tests the cohesive energies of 22 transition metals missed by 0.4 eV per atom on average, and a compound carries its elements' errors in proportion.", "The states at the Fermi level are averaged over about 0.1 eV.", "The formation energy is relative to double hcp La, fcc Ag and grey Sn.", "r²SCAN puts grey tin, the reference for Sn, about 0.1 eV per atom too far below white tin, the metal (against the real difference in Mehl et al., arXiv:2010.07168). So a metal's formation energy can be about 0.1 eV too high for each Sn atom, as our fit to measured intermetallics also finds, with a wide scatter. That changes its energy above the hull only where elemental Sn is a competing phase."], "caution": "Some of these results are doubtful; see the notes after them.", "structure": {"cell": {"a": 4.569, "c": 11.818}, "sites": [["La", "2a", 0, 0, 0], ["Ag", "4d", 0, 0.5, 0.25], ["Sn", "4e", 0, 0, 0.3824]], "relaxed_in": "r²SCAN", "before_relaxation": {"source": "a calculated one from the Open Quantum Materials Database", "space_group": "I4/mmm", "cell": {"a": 4.575, "c": 11.896}, "sites": [["La", "2a", 0, 0, 0], ["Ag", "4d", 0, 0.5, 0.25], ["Sn", "4e", 0, 0, 0.3827]]}}, "values": {"formation_energy_eV_per_atom": -0.475, "energy_above_hull_meV_per_atom": 0, "cohesive_energy_eV_per_atom": 3.71, "band_gap_eV": 0.0, "states_at_fermi_level_per_eV_per_atom": 0.26, "unenhanced_sommerfeld_coefficient_mJ_per_K2_per_mol_of_atoms": 0.6, "density_g_per_cm3": 7.97, "volume_Å3_per_atom": 24.66, "magnetic_order": "none", "formation_energy_with_spin_orbit_eV_per_atom": -0.476, "band_gap_with_spin_orbit_eV": 0.0, "states_at_fermi_level_with_spin_orbit_per_eV_per_atom": 0.26, "dimensions_of_bonding": 3, "is_polar": false, "nearest_neighbours_Å": {"Ag–Sn": 2.77, "La–Sn": 3.52}, "neighbours": {"La": "8 Sn at 3.52 Å and 8 Ag at 3.73 Å", "Ag": "4 Sn at 2.77 Å, 4 Ag at 3.23 Å and 4 La at 3.73 Å", "Sn": "4 Ag at 2.77 Å, 1 Sn at 2.78 Å and 4 La at 3.52 Å"}, "lowest_mixture_of_other_formulas": [{"formula": "La2Ag3Sn6", "space_group": "Cmcm", "share_of_atoms": 0.44, "formation_energy_eV_per_atom": -0.433, "structure_is_by_analogy": true}, {"formula": "La3Ag4Sn4", "space_group": "Immm", "share_of_atoms": 0.44, "formation_energy_eV_per_atom": -0.645, "structure_is_from": "the Materials Project"}, {"formula": "Ag", "share_of_atoms": 0.12}], "energy_above_that_mixture_meV_per_atom": 0}, "notes_on_the_results": {"notes": ["Learned potentials relaxed some other structures of this formula and put them higher, and DFT didn't calculate them, so one may still be lower. The nearest is in space group P4/nmm, and is estimated to lie about 15 meV per atom higher.", "The relaxed crystal is itself among the listed phases, one built by analogy with a form of LaAg₂Ge₂.", "No lower state came from starting with parallel spins."]}, "run_times": {"relaxation_and_ground_state": ["The learned potential PET-MAD, first guess at the structure, which DFT may not use (5 atoms): 12 s on 4 vCPUs (Intel Xeon).", "r²SCAN single point, 5 runs (5 atoms): from 10 s (75 k-points, spin-polarised) to 18 s (864 k-points) on 4 vCPUs (Intel Xeon), summing to 66 s.", "r²SCAN relaxation (5 atoms, 288 k-points, 5 steps): 18 s on 4 vCPUs (Intel Xeon).", "r²SCAN single point with band energies (5 atoms, 400 k-points, bands at 153 k-points): 20 s on 4 vCPUs (Intel Xeon).", "r²SCAN single point with density of states (5 atoms, 147 k-points, 1,176-point k-mesh for the density of states): 17 s on 4 vCPUs (Intel Xeon).", "r²SCAN+SOC single point with density of states (5 atoms, 147 k-points, 1,176-point k-mesh for the density of states): 9 s on 16 vCPUs (Intel Xeon).", "Together these used 11 vCPU-minutes."]}}